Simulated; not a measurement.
{"material": "Fm-3m ZrN(100) on I4/mcm Fe₂B(001)", "family": "joints between two conductors", "design": {"substrate": "Fe2B", "film": "ZrN", "fit": 1}, "method": "One abrupt interface between two stoichiometric slabs in vacuum, at 0 K, with the film strained to the substrate. Indices are on the axes of each space group's standard setting. Each crystal was relaxed beforehand in r²SCAN+rVV10 in VASP. The learned potential PET-MAD ranked its faces and endings, and with D3 chose the arrangement, and but for magnetic metals and some other magnets set the film's thinning and inner displacements and each slab's far face, which DFT holds as they are. r²SCAN+rVV10 in our DFT code (PAW, 480 eV, dipole correction) relaxed up to 6 Å on each side of the interface, and the same atoms of each slab alone, for up to three pairs of endings. The values are those of the pair with the highest work of separation less the cost of its two cuts, which is the potential's less what the bare slabs gain in DFT.", "check_against_measurements": {"summary": "The works were compared with published values for 30 pairs. The 6 pairs of solid elements, whose values rest on estimated surface energies, were 0.27 J/m² off (root mean square), but the 24 of a metal on a carbide, nitride or boride, mostly measured as liquid drops and then raised by 28% (the median by which the solid metals' calculated surface energies exceed their liquids' measured surface tensions), were 1.3 J/m² too high on average, and their differences hardly beat predicting none (1.15 against 1.26 J/m²). The work functions of 41 faces, nearly all of elements, were 0.31 eV off, and 0.11 eV too low on average. Works between other compounds, and the distance, are unchecked. About a fifth of the library was added after this comparison: most of its magnets, ordered alloys and semimetals, every crystal of over 24 atoms, and those with Pr, Nd or a noble gas.", "properties": {"work of separation": {"bar": "missed, with an error in a change of 1.18 J/m², against a bar of 0.45 and 1.44 for predicting no change", "least_change_taken_as_resolved": "1.45 J/m²"}, "contact potential": {"bar": "missed, with an error in a change of 0.41 eV, against a bar of 0.30 and 0.82 for predicting no change", "least_change_taken_as_resolved": "0.45 eV"}}}, "warnings": ["Nothing tests how far the two crystals would react in time, or whether this interface could be grown. Other faces, endings or oxygen contents can give very different values."], "substrate": {"formula": "Fe2B", "space_group": "I4/mcm", "lattice_lengths_A": [5.081, 5.081, 4.226], "face": "(001)", "cells_in_the_ending": 1, "outer_planes_before_relaxing": "B₂, Fe₄ at 1.1 Å, B₂ at 2.1 Å", "on_the_relaxed_bare_face": "each element's outermost atom lies at a depth of 0.0 Å for B and 0.7 Å for Fe", "bare_work_function_eV": 5.45}, "film": {"formula": "ZrN", "space_group": "Fm-3m", "lattice_lengths_A": [4.58, 4.58, 4.58], "face": "(100)", "cells_in_the_ending": 1, "outer_planes_before_relaxing": "ZrN, ZrN at 2.3 Å", "on_the_relaxed_bare_face": "each element's outermost atom lies at a depth of 0.0 Å for N and 0.1 Å for Zr", "note": "The lattice lengths are the unstrained crystal's, and the bare levels the strained film's.", "bare_work_function_eV": 2.11}, "fit": "5 cells of ZrN(100) on 2 of Fe₂B(001), with [031] along [1-10], in 51.6 Å² and 132 atoms; the film is strained by −0.8% and −0.8% in the plane and +0.5% along its normal", "values": {"work_of_separation_J_per_m2": 2.98, "shortest_distance_across_A": 1.54, "contact_potential_eV": -3.34}, "standard_errors": {}, "definitions": {"work_of_separation_J_per_m2": "The energy to part the interface into two relaxed slabs, with the film still strained.", "shortest_distance_across_A": "The shortest distance between an atom of the substrate and one of the film.", "contact_potential_eV": "The film's work function less the substrate's, on the bare faces that join."}, "search": ["the learned potential PET-MAD, with D3's dispersion, relaxed 32 placings of 3 pairs of endings, and has a work of separation of 3.09 J/m² for this one", "Fe₂B ends, before relaxing and in one cell of its face, in B₂, Fe₄ at 1.1 Å, B₂ at 2.1 Å", "ZrN ends, before relaxing and in one cell of its face, in ZrN, ZrN at 2.3 Å", "the potential has no spin, and was given Cr in place of Fe", "in the search, ferromagnetic Fe₂B kept its bulk's structure throughout"], "other_endings": ["in the same DFT with Fe₂B ending in Fe₄, B₂ at 1.1 Å, Fe₄ at 2.1 Å, which ranks 0.61 J/m² behind: contact potential −2.65 eV and work of separation 3.15 J/m², with a bare work function of 4.76 eV for Fe₂B and N–Fe nearest across (its joined cell's furthest atom, of B, moved 0.66 Å)", "in the same DFT with Fe₂B ending in B, Fe₄ at 1.1 Å, B₂ at 2.1 Å (the cut goes through a plane of B₂, and leaves it partly filled, with B), which ranks 0.90 J/m² behind: contact potential −3.17 eV and work of separation 2.45 J/m², with a bare work function of 5.28 eV for Fe₂B and Zr–B nearest across (its joined cell's furthest atom, of Zr, moved 0.27 Å)"], "bonding": "shortest distance across 1.54 Å (N–B, the film's atom first); contacts within 1.17 times their covalent radii and 0.7 Å of both atoms' shortest: N–B 1.9 per nm² at 1.54 Å, Zr–B 9.7 per nm² at 2.38–2.51 Å, Zr–Fe 15.5 per nm² at 2.98–3.06 Å", "structure": {"cell_A": [[5.081, 5.081, 0.0], [-5.081, 5.081, 0.0], [0.0, 0.0, 40.32]], "symbols": "Fe Fe Fe Fe B B Fe Fe Fe Fe B B Fe Fe Fe Fe B B Fe Fe Fe Fe B B Fe Fe Fe Fe B B Fe Fe Fe Fe B B Fe Fe Fe Fe B B Fe Fe Fe Fe B B Fe Fe Fe Fe B B Fe Fe Fe Fe B B Fe Fe Fe Fe B B Fe Fe Fe Fe B B Zr N Zr N Zr N Zr N Zr N Zr N Zr N Zr N Zr N Zr N Zr N Zr N Zr N Zr N Zr N Zr N Zr N Zr N Zr N Zr N Zr N Zr N Zr N Zr N Zr N Zr N Zr N Zr N Zr N Zr N", "substrate_atoms": 72, "positions_from_the_learned_potential_A": [[-3.39, 5.93, 7.43], [3.39, 4.23, 7.43], [-0.85, 6.77, 7.43], [0.85, 3.39, 7.43], [0.0, 0.0, 8.49], [-2.54, 7.62, 8.49], [-0.85, 8.47, 9.55], [0.85, 1.69, 9.55], [1.69, 4.23, 9.55], [-1.69, 5.93, 9.55], [2.54, 2.54, 10.6], [0.0, 0.0, 10.6], [-3.39, 5.93, 11.66], [3.39, 4.23, 11.66], [-0.85, 6.77, 11.66], [0.85, 3.39, 11.66], [0.0, 5.08, 12.72], [2.54, 2.54, 12.72], [-0.85, 8.47, 13.77], [0.85, 1.69, 13.77], [1.69, 4.23, 13.77], [-1.69, 5.93, 13.77], [2.54, 2.54, 14.83], [0.0, 5.08, 14.83], [-3.39, 5.93, 15.88], [3.39, 4.23, 15.88], [-0.85, 6.77, 15.88], [0.85, 3.39, 15.88], [-0.0, 5.08, 16.94], [2.54, 2.54, 16.94], [-0.85, 8.47, 18.0], [0.85, 1.69, 18.0], [1.69, 4.23, 18.0], [-1.69, 5.93, 18.0], [-2.54, 7.62, 19.05], [-0.0, 5.08, 19.05], [1.69, 5.93, 7.43], [-1.69, 4.23, 7.43], [-0.85, 1.69, 7.43], [0.85, 8.47, 7.43], [-0.0, 5.08, 8.49], [2.54, 7.62, 8.49], [-0.85, 3.39, 9.55], [0.85, 6.77, 9.55], [-3.39, 4.23, 9.55], [3.39, 5.93, 9.55], [2.54, 7.62, 10.6], [-0.0, 5.08, 10.6], [1.69, 5.93, 11.66], [-1.69, 4.23, 11.66], [-0.85, 1.69, 11.66], [0.85, 8.47, 11.66], [-0.0, 10.16, 12.72], [2.54, 7.62, 12.72], [-0.85, 3.39, 13.77], [0.85, 6.77, 13.77], [-3.39, 4.23, 13.77], [3.39, 5.93, 13.77], [2.54, 7.62, 14.83], [-0.0, 10.16, 14.83], [1.69, 5.93, 15.88], [-1.69, 4.23, 15.88], [-0.85, 1.69, 15.88], [0.85, 8.47, 15.88], [-0.0, 10.16, 16.94], [2.54, 7.62, 16.94], [-0.85, 3.39, 18.0], [0.85, 6.77, 18.0], [-3.39, 4.23, 18.0], [3.39, 5.93, 18.0], [2.54, 7.62, 19.05], [-0.0, 10.16, 19.05], [-3.05, 6.09, 32.68], [-1.02, 7.11, 32.89], [1.01, 3.04, 30.49], [-3.05, 6.09, 30.52], [-3.05, 6.09, 28.21], [-0.0, 10.16, 28.21], [1.01, 3.04, 25.91], [-3.05, 6.09, 25.91], [-3.02, 6.1, 23.56], [1.0, 3.05, 23.56], [1.01, 3.03, 20.86], [-3.05, 6.06, 21.44], [-0.0, 5.08, 32.68], [2.03, 6.09, 32.89], [-1.02, 7.11, 30.49], [-0.0, 5.07, 30.52], [-0.0, 5.08, 28.21], [-2.04, 4.06, 28.21], [-1.02, 7.11, 25.91], [-0.0, 5.08, 25.91], [-0.01, 5.08, 23.51], [-1.01, 7.1, 23.56], [-1.03, 7.12, 20.86], [-0.01, 5.07, 21.3], [1.01, 8.12, 32.68], [-2.03, 4.06, 32.89], [-0.01, 10.16, 30.49], [1.01, 8.12, 30.52], [1.01, 8.12, 28.21], [-1.02, 7.11, 28.21], [-0.0, 10.16, 25.91], [1.01, 8.12, 25.91], [1.02, 8.09, 23.56], [-0.0, 10.16, 23.58], [5.07, 5.07, 21.29], [0.98, 8.11, 21.44], [-1.02, 2.03, 32.68], [1.01, 3.04, 32.89], [-2.04, 4.06, 30.49], [-1.02, 2.03, 30.52], [-1.02, 2.03, 28.21], [2.03, 6.09, 28.21], [-2.04, 4.06, 25.91], [-1.02, 2.03, 25.91], [-1.03, 2.06, 23.56], [-2.03, 4.07, 23.56], [-2.05, 4.06, 20.86], [-0.99, 2.04, 21.44], [3.04, 4.06, 32.68], [-0.0, 10.16, 32.89], [2.03, 6.09, 30.49], [3.05, 4.06, 30.52], [3.04, 4.06, 28.21], [1.01, 3.04, 28.21], [2.03, 6.09, 25.91], [3.04, 4.06, 25.91], [3.01, 4.05, 23.56], [2.02, 6.09, 23.56], [2.03, 6.1, 20.85], [3.03, 4.09, 21.44]], "relaxed_positions_A": [[-3.39, 5.93, 7.43], [3.39, 4.23, 7.43], [-0.85, 6.77, 7.43], [0.85, 3.39, 7.43], [0.0, 0.0, 8.49], [-2.54, 7.62, 8.49], [-0.85, 8.47, 9.55], [0.85, 1.69, 9.55], [1.69, 4.23, 9.55], [-1.69, 5.93, 9.55], [2.54, 2.54, 10.6], [0.0, 0.0, 10.6], [-3.39, 5.93, 11.66], [3.39, 4.23, 11.66], [-0.85, 6.77, 11.66], [0.85, 3.39, 11.66], [0.0, 5.08, 12.72], [2.54, 2.54, 12.72], [-0.85, 8.47, 13.77], [0.85, 1.69, 13.77], [1.69, 4.23, 13.77], [-1.69, 5.93, 13.77], [2.54, 2.54, 14.81], [-0.0, 5.08, 14.86], [-3.37, 5.94, 15.91], [3.36, 4.22, 15.91], [-0.87, 6.78, 15.91], [0.87, 3.39, 15.91], [-0.0, 5.08, 16.83], [2.54, 2.54, 17.0], [-0.86, 8.47, 18.02], [0.86, 1.69, 18.02], [1.59, 4.26, 18.12], [-1.59, 5.91, 18.12], [-2.54, 7.62, 18.81], [-0.0, 5.08, 19.53], [1.69, 5.93, 7.43], [-1.69, 4.23, 7.43], [-0.85, 1.69, 7.43], [0.85, 8.47, 7.43], [0.0, 5.08, 8.49], [2.54, 7.62, 8.49], [-0.85, 3.39, 9.55], [0.85, 6.77, 9.55], [-3.39, 4.23, 9.55], [3.39, 5.93, 9.55], [2.54, 7.62, 10.6], [0.0, 5.08, 10.6], [1.69, 5.93, 11.66], [-1.69, 4.23, 11.66], [-0.85, 1.69, 11.66], [0.85, 8.47, 11.66], [0.0, 10.16, 12.72], [2.54, 7.62, 12.72], [-0.85, 3.39, 13.77], [0.85, 6.77, 13.77], [-3.39, 4.23, 13.77], [3.39, 5.93, 13.77], [2.54, 7.62, 14.81], [-0.0, 10.16, 14.87], [1.7, 5.95, 15.91], [-1.7, 4.21, 15.91], [-0.86, 1.72, 15.91], [0.86, 8.45, 15.91], [-0.0, 10.16, 16.86], [2.54, 7.62, 17.0], [-0.83, 3.49, 18.12], [0.82, 6.67, 18.12], [-3.39, 4.22, 18.02], [3.39, 5.94, 18.02], [2.54, 7.62, 18.81], [-0.0, 10.16, 18.66], [-3.05, 6.09, 32.47], [-1.02, 7.11, 32.67], [1.01, 3.04, 30.28], [-3.05, 6.09, 30.31], [-3.05, 6.09, 27.99], [-0.01, 10.16, 27.99], [1.01, 3.05, 25.69], [-3.05, 6.09, 25.69], [-3.03, 6.09, 23.37], [1.01, 3.05, 23.33], [1.05, 3.0, 20.77], [-3.06, 6.06, 21.24], [-0.0, 5.08, 32.47], [2.03, 6.09, 32.67], [-1.02, 7.11, 30.28], [-0.0, 5.08, 30.31], [-0.01, 5.08, 27.99], [-2.04, 4.06, 27.99], [-1.02, 7.11, 25.69], [-0.01, 5.08, 25.69], [-0.0, 5.08, 23.33], [-1.02, 7.11, 23.33], [-1.06, 7.15, 20.77], [-0.0, 5.08, 21.06], [1.01, 8.13, 32.47], [-2.03, 4.06, 32.67], [-0.01, 10.16, 30.28], [1.01, 8.13, 30.31], [1.01, 8.13, 27.99], [-1.02, 7.11, 27.99], [-0.01, 10.16, 25.69], [1.01, 8.13, 25.69], [1.01, 8.11, 23.37], [-0.0, 10.16, 23.37], [5.08, 5.08, 21.03], [0.97, 8.13, 21.24], [-1.02, 2.03, 32.47], [1.01, 3.05, 32.67], [-2.04, 4.06, 30.28], [-1.02, 2.03, 30.31], [-1.02, 2.03, 27.99], [2.03, 6.09, 27.99], [-2.04, 4.06, 25.69], [-1.02, 2.03, 25.69], [-1.02, 2.05, 23.37], [-2.03, 4.07, 23.33], [-2.08, 4.03, 20.77], [-0.98, 2.03, 21.24], [3.04, 4.06, 32.47], [-0.0, 10.16, 32.67], [2.03, 6.09, 30.28], [3.04, 4.06, 30.31], [3.04, 4.06, 27.99], [1.01, 3.05, 27.99], [2.03, 6.09, 25.69], [3.04, 4.06, 25.69], [3.02, 4.06, 23.37], [2.02, 6.09, 23.33], [2.07, 6.13, 20.77], [3.05, 4.1, 21.24]], "largest_force_eV_per_A": 0.076}, "run_times": ["structure search with the learned potential PET-MAD and D3 (132 atoms): 159 s on 16 vCPUs (AMD EPYC).", "r²SCAN+rVV10 relaxation of a slab in our DFT code, 8 runs (60 to 132 atoms): 84 to 1,609 s each on 16 vCPUs (AMD EPYC, Intel Xeon).", "r²SCAN+rVV10 single point of a slab in our DFT code, 3 runs (132 atoms): 520 to 796 s each on 60 vCPUs (Intel Xeon).", "r²SCAN+rVV10 single point of a slab in our DFT code, 4 runs (60 to 72 atoms): 80 to 504 s each on 16 vCPUs (AMD EPYC, Intel Xeon)."]}